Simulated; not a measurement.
{"formula": "Sr4Bi2O", "space_group": "I4mm", "property": "band gap under pressure", "method": {"name": "r²SCAN+rVV10, from cells of slightly less and more volume with the shape and atoms relaxed, at 0 K", "program": "dft", "known_error": "In our tests of r²SCAN on nine mostly stiff crystals without moments, the gap's dE/d ln V was on average 1.0 eV from the measured one and its dE/dP 7 meV per GPa, though a soft crystal's error per GPa can be many times that."}, "notes": ["The slopes leave out spin–orbit coupling, which can change them.", "The remaining notes are on the crystal's structure and ground state.", "Without spin–orbit coupling, the gap in r²SCAN+rVV10 of a compound of Pb, Bi or Po can be far wider than the real one, as it is in PbTe and Bi₂Te₃.", "With spin–orbit coupling a gap in r²SCAN+rVV10 is usually too narrow, so it needn't be nearer the real one than the gap without."], "values": {"gap_slope_with_pressure_meV_per_GPa": null, "gap_slope_with_log_volume_eV": null, "least_direct_gap_slope_with_log_volume_eV": null, "hydrostatic_bulk_modulus_GPa": null}, "structure": {"cell": {"a": 4.995, "c": 17.521}, "sites": [["Sr", "2a", 0, 0, 0], ["Sr", "2a", 0, 0, 0.3353], ["Sr", "4b", 0, 0.5, 0.1631], ["Bi", "2a", 0, 0, 0.5253], ["Bi", "2a", 0, 0, 0.8028], ["O", "2a", 0, 0, 0.1549]], "relaxed_in": "r²SCAN+rVV10", "starting_structure": "a calculated one from the Materials Project"}, "ground_state": {"method": "r²SCAN+rVV10", "program": "dft", "energy_above_hull_meV_per_atom": 0, "band_gap_eV": 1.23, "band_gap_with_spin_orbit_eV": 0.73, "magnetic_order": "none"}, "notes_on_the_results": {"notes": ["Under pressure the structure rearranges, with atoms moving by up to 0.14 Å, so the numbers that follow may be far off, and don't count as results. With 2% less and more volume (steps of 0.02 in ln V), and the shape and atoms relaxed, the pressure changes by +0.79 and −0.74 GPa, which is a bulk modulus of 38.3 GPa. Each 1% of volume changes a by 0.23% and c by 0.55%. The r²SCAN+rVV10 gap changes by −43 meV when squeezed and by +40 meV when stretched, so dE/d ln V is 2.07 eV and dE/dP is −54.2 meV per GPa. The least direct gap changes by −27 meV when squeezed and by +27 meV when stretched, so its dE/d ln V is 1.33 eV and its dE/dP is −34.7 meV per GPa."]}, "run_times": {"this_property": ["r²SCAN+rVV10 relaxation in a fixed cell, 7 runs (7 atoms, 243 k-points): from 7 s (1 step) to 20 s (7 steps) on 16 vCPUs (AMD EPYC), summing to 1.7 min.", "r²SCAN+rVV10 single point with band energies, 3 runs (7 atoms, 75 k-points, bands at 30 k-points): 14 s each on 4 vCPUs (AMD EPYC), summing to 42 s.", "Together these used 30 vCPU-minutes."]}}